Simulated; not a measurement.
{"formula": "AuCrSe4", "space_group": "P2/m", "property": "shifts of the vibrations at Γ with pressure", "method": {"name": "harmonic modes at Γ, from force constants by displacements in r²SCAN, in cells with 1% less and more volume, with the shape and atoms relaxed, in the same magnetic order", "program": "The DFT code, with our own scripts for the modes and their slopes", "known_error": "We haven't tested a magnet's slopes against measurement, but in 14 insulators without moments, half of 62 measured slopes, all under 10 cm⁻¹ per GPa, were met within 0.4."}, "notes": ["A Grüneisen parameter is −d ln ν/d ln V, and a slope is that times the frequency over the bulk modulus, both at zero pressure and 0 K.", "In our tests, two codes' Grüneisen parameters differed by up to 0.15 for lines above 170 cm⁻¹, and mostly by up to 0.4 for those from 90 to 150, and none under 90 was compared. For a line near 90 cm⁻¹ that pressure softens fast, they were −5.9 and −4.4.", "Polar modes are taken at their transverse frequencies.", "The cell's angles change too, so the axes' changes needn't add up to the volume's.", "The values leave out spin–orbit coupling.", "The remaining notes are on the crystal's structure and ground state.", "r²SCAN can choose the wrong magnetic order, or give one to a crystal that really has none."], "caution": "The crystal's structure or ground state is in some doubt; see the notes after the results.", "values": {"highest_mode_slope_cm-1_per_GPa": 5.1, "highest_mode_gruneisen_parameter": 0.78, "least_gruneisen_parameter_of_modes_from_50_cm-1": -0.1, "modes": [{"frequency_cm-1": 66, "symmetry": "Au", "allowed_in": "infrared", "gruneisen_parameter": 0.7, "slope_cm-1_per_GPa": 1.1, "kinetic_energy_and_motion": "Se 61%, Au 28%"}, {"frequency_cm-1": 69, "symmetry": "Bu", "allowed_in": "infrared", "gruneisen_parameter": 1.1, "slope_cm-1_per_GPa": 1.8, "kinetic_energy_and_motion": "Se 49%, Au 37%"}, {"frequency_cm-1": 97, "symmetry": "Bu", "allowed_in": "infrared", "gruneisen_parameter": 1.3, "slope_cm-1_per_GPa": 3.2, "kinetic_energy_and_motion": "Se 56%, Au 42%"}, {"frequency_cm-1": 131, "symmetry": "Ag", "allowed_in": "Raman", "gruneisen_parameter": 1.5, "slope_cm-1_per_GPa": 4.8, "kinetic_energy_and_motion": "Se 100%"}, {"frequency_cm-1": 133, "symmetry": "Bu", "allowed_in": "infrared", "gruneisen_parameter": -0.1, "slope_cm-1_per_GPa": -0.2, "kinetic_energy_and_motion": "Se 81%"}, {"frequency_cm-1": 149, "symmetry": "Bg", "allowed_in": "Raman", "gruneisen_parameter": 0.4, "slope_cm-1_per_GPa": 1.6, "kinetic_energy_and_motion": "Se 100%"}, {"frequency_cm-1": 150, "symmetry": "Ag", "allowed_in": "Raman", "gruneisen_parameter": 1.3, "slope_cm-1_per_GPa": 4.7, "kinetic_energy_and_motion": "Se 100%"}, {"frequency_cm-1": 172, "symmetry": "Bg", "allowed_in": "Raman", "gruneisen_parameter": 0.28, "slope_cm-1_per_GPa": 1.2, "kinetic_energy_and_motion": "Se 100%; stretches Au–Se"}, {"frequency_cm-1": 196, "symmetry": "Ag", "allowed_in": "Raman", "gruneisen_parameter": 0.22, "slope_cm-1_per_GPa": 1.1, "kinetic_energy_and_motion": "Se 100%; stretches Au–Se"}, {"frequency_cm-1": 223, "symmetry": "Bu", "allowed_in": "infrared", "gruneisen_parameter": 0.46, "slope_cm-1_per_GPa": 2.5, "kinetic_energy_and_motion": "Se 57%, Au 39%; stretches Au–Se"}, {"frequency_cm-1": 227, "symmetry": "Au", "allowed_in": "infrared", "gruneisen_parameter": 0.57, "slope_cm-1_per_GPa": 3.2, "kinetic_energy_and_motion": "Se 57%, Au 32%; stretches Au–Se"}, {"frequency_cm-1": 241, "symmetry": "Ag", "allowed_in": "Raman", "gruneisen_parameter": 0.36, "slope_cm-1_per_GPa": 2.1, "kinetic_energy_and_motion": "Se 100%; stretches Se–Se"}, {"frequency_cm-1": 243, "symmetry": "Au", "allowed_in": "infrared", "gruneisen_parameter": 0.62, "slope_cm-1_per_GPa": 3.7, "kinetic_energy_and_motion": "Cr 69%, Se 26%"}, {"frequency_cm-1": 257, "symmetry": "Bu", "allowed_in": "infrared", "gruneisen_parameter": 0.72, "slope_cm-1_per_GPa": 4.6, "kinetic_energy_and_motion": "Cr 78%, Se 22%"}, {"frequency_cm-1": 268, "symmetry": "Bu", "allowed_in": "infrared", "gruneisen_parameter": 0.78, "slope_cm-1_per_GPa": 5.1, "kinetic_energy_and_motion": "Cr 76%, Se 23%"}], "bulk_modulus_GPa": 41, "percent_change_of_axes_for_1_percent_of_volume": {"a": 0.39, "b": 0.15, "c": 0.46}}, "structure": {"cell": {"a": 5.088, "b": 3.716, "c": 7.206, "beta": 91.69}, "sites": [["Au", "1a", 0, 0, 0], ["Cr", "1f", 0, 0.5, 0.5], ["Se", "2m", 0.3089, 0, 0.3961], ["Se", "2n", 0.2089, 0.5, 0.8244]], "relaxed_in": "r²SCAN", "starting_structure": "a calculated one, made by putting other elements into a structure from the Materials Project or the Crystallography Open Database and relaxing it with the learned potential PET-OMat"}, "ground_state": {"method": "r²SCAN", "program": "dft", "energy_above_hull_meV_per_atom": 0, "magnetic_order": "antiferromagnetic"}, "notes_on_the_results": {"notes": ["A separate calculation of its harmonic spectrum, by frozen waves, found no imaginary mode at its own wavevectors.", "The remaining notes are on the crystal's structure and ground state.", "Calculated moments can open a gap as narrow as this crystal's in one that is really a metal, as r²SCAN's do in TaSe₂, though a real gap may also be wider."]}, "run_times": {"this_property": ["r²SCAN relaxation in a fixed cell, 7 runs (12 atoms, 144 k-points, spin-polarised): from 22 s (1 step) to 93 s (4 steps) on 16 vCPUs (AMD EPYC), summing to 5.2 min.", "r²SCAN finite-difference Γ-point phonons with their ground state, 3 runs (12 atoms, 144 k-points, spin-polarised): 11 to 13 min each on 16 vCPUs (Intel Xeon), summing to 36 min.", "Together these used 11 vCPU-hours."]}}